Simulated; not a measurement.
{"reaction": "[Ag(C₂O₄)(H₂O)₂]⁻ ⇌ [Ag(C₂O₄)(OH)]²⁻ + H₂O + H⁺", "what": "Loss of a proton from Ag(I) with 1 × oxalate, at a net charge of −1", "ligand": {"name": "oxalate", "as_a_neutral_molecule": "C₂H₂O₄", "SMILES_without_its_movable_protons,_and_with_its_donors_numbered": "[O-:1]C(=[O:2])C([O-:3])=[O:4]"}, "about": "An equilibrium in water at 25 °C and infinite dilution, of the sort that decides what wet etches, cleans and polishes dissolve and keep in solution. A complex here has one central atom, and is given in its lowest form found, with whatever number of bound waters that has. Ions and ligands are crossed to fill series, so many of these species would really precipitate, polymerise or react further, or form too slowly to be seen, and none of that is considered.", "series": ["Loss of a proton from M(I) with 1 × oxalate, at a net charge of −1", "Loss of a proton from Ag(I) with 1 × L, at a net charge of −1", "Loss of a proton from Ag(I) with n × oxalate, at a net charge of +1 − 2n", "Loss of a proton from Ag(I) with 1 × oxalate, at a net charge of q"], "method": {"solvent": "There are two models of the water, both inside a continuum. The fuller one gives each solute 12 explicit outer waters, beyond any that are bound to its centre. The other has no outer waters. The continuum has no hydrogen bonds, and hydrates small or highly charged ions too weakly, so without outer waters a reaction that neutralises charge is often too favourable by many powers of ten.", "structures": "The learned potential OrbMol-v2, with a cheap continuum and corrections from DFT, searched the number of bound waters, the donors, the protons' places, the shape and the conformation. The lowest forms were then relaxed in B3LYP-D4 by PySCF, in C-PCM water with SMD's radii, with def2-SVP on H to F, def2-TZVP on heavier atoms (less the main groups' f functions), and diffuse functions on N, chalcogens and halogens. They were ranked by their free energy in ωB97M-V, the main method, less 8 kJ/mol for each bound water, which is our estimate of its gain from outer waters. The lowest was given outer waters, as were any close second and any likely form with one or two more bound waters, which may last only among outer ones. The lowest of those was then taken, by that method and the potential's vibrations, or by DFT's own where those were in doubt. It's used in every method. The model with no outer waters uses the form from which that cluster was begun, which needn't be its own lowest. Except under its clusters, a species is described below as it is with no outer waters.", "outer_waters": "The learned potential searched about 250 arrangements of the outer waters on that form, and B3LYP-D4 relaxed the whole of the likeliest cluster in which the solute keeps its protons and ligands. Its vibrations are from one-sided differences of DFT's forces, less the potential's estimate of their anharmonic error. A solute X has the chemical potential of X(H₂O)₁₂, less that of (H₂O)₁₂ at a twelfth of the liquid's concentration. One minimum so stands for the liquid's many arrangements. Bound waters may come off as it relaxes, which leaves more than 12 outer ones, and those further ones are subtracted at water's own chemical potential. The solute's conformation isn't searched again among the waters, so it may keep an inner hydrogen bond that they would really open. A free ligand, or an ion with only water's ligands, usually has the mean of two or three independent searches. Any CCSD(T) value with outer waters is ωB97M-V's, plus what CCSD(T) changes in the reaction without them, in which each proton is for this counted as H₃O⁺ less H₂O. There is none if a species has another form among the waters.", "free_energies": "All methods share the terms for nuclear motion: a rigid rotor with B3LYP-D4's unscaled harmonic vibrations, from differences of its forces, with Grimme's free-rotor entropy for modes under about 100 cm⁻¹. Small imaginary wavenumbers, which waters' nearly free turns often give, count as real. The terms include the spin's multiplicity and the symmetry number, which for a complex and its clusters is that of its donors on the nearest ideal polyhedron, halved if it's chiral and its ligand isn't. A linear complex has the whole molecule's, if that is larger. Other forms, conformers and orbital degeneracy aren't counted. Solutes are at 1 mol/L, and water is the pure liquid.", "energies": "Final energies are single points by PySCF, in the def2-TZVPD basis with density fitting, in SMD's continuum of water at 25 °C, with SMD18's radii for Br and I and at least 2 Å for each metal. Elements past Kr have def2's scalar-relativistic core potentials, and there is no other relativity, no spin–orbit coupling and no counterpoise correction. The second continuum is C-PCM, with 1.2 times the van der Waals radii (1.32 Å for H, and at least 2.4 Å for metals) and no surface tensions. The values in a vacuum are on the same structures. There most ions with two or more negative charges don't bind their last electrons, which only the basis holds in. CCSD(T) is a composite estimate of its basis limit in a vacuum, with ωB97M-V's solvation energy added: Hartree–Fock in quadruple zeta, MP2's correlation extrapolated from triple and quadruple zeta (both by PySCF), and Psi4's DLPNO-CCSD(T) less its local MP2 in triple zeta, with its normal cut-offs, but for a tight one on pairs and looser ones on triples. The bases are jun-cc-pV(n+d)Z for H, B to F and Al to Cl, cc-pwCVnZ for the d block, and aug-cc-pwCVnZ less its highest diffuse shell for the heavier p block, with core potentials from Cu on. The d block's outer cores and the heavier p block's d shells are correlated, and other cores are frozen. On 14 small reactions of ours, the local approximation was 0.014 eV (0.6% of their mean size) from canonical CCSD(T) on average, and at most 0.04 eV (3%), and bound every complex a little too weakly.", "water": "With outer waters, a water molecule's chemical potential is the step from (H₂O)₁₂ to (H₂O)₁₃, by the means of about 16 searches of each. Without them, it's that of one molecule in the continuum, at 55.34 mol/L.", "protons": "With outer waters, the proton's chemical potential is calculated, as the step from (H₂O)₁₂ to H⁺(H₂O)₁₂. Without them it isn't calculated: its hydration free energy is −1112.5 kJ/mol, which Tissandier and colleagues derived from measurements (as given by Kelly, Cramer and Truhlar, J. Phys. Chem. B 111, 408).", "properties": "Charges, spins and Wiberg's bond orders are of ωB97M-V's orbitals in SMD, in intrinsic atomic orbitals that are built on the free atoms' Hartree–Fock orbitals. The frontier levels are that calculation's too, where the lowest empty one is often a diffuse state, and the dipole is about the centre of mass.", "tests": "Of 464 species that were searched again with twice the starts, 13 came out over 14 kJ/mol lower with outer waters, which is 2.5 powers of ten in a constant, and 13 as much higher. The largest fall was 25 kJ/mol. Of 925 searches of outer waters on ions that had several, 1 ended over 25 kJ/mol above their middle one, or the lower of two. Such a stray is left out, but wouldn't be noticed in a complex with a ligand, which nearly always has only one. In 189 reactions with no outer waters, ωB97M-V/def2-QZVPPD was 2.9 kJ/mol from the main method on average (4.2% of their free energies' mean size). In 189 reactions with no outer waters, ωB97M-V by Psi4 was 0.9 kJ/mol from the main method on average (1.3% of their free energies' mean size).", "runs": "The runs below include those on rival forms, whose warnings needn't apply to the forms that are used."}, "results": [{"model": "with 12 outer waters", "equation": "[Ag(C₂O₄)(H₂O)₂]⁻ ⇌ [Ag(C₂O₄)(OH)]²⁻ + H₂O + H⁺", "known_error": "Against 183 pKa values of complexes and oxoacids that were measured, or follow from measured constants, ωB97M-V's values with 12 outer waters were 1.6 powers of ten off on average (26% of their mean size), with a mean error of −0.3. The other methods' average misses were: PBE0-D3(BJ) 2.2, r²SCAN-D4 2.6, CCSD(T) 2.1 (on 81). Between like-charged cases that differ only in the ion or the ligand, the 1548 changes were off by 55% of their measured mean size, and 90% of the 1221 of a power of ten or more had the right sign. Within one oxidation state, the 563 changes were off by 80% of their measured mean size, and 85% of the 362 of a power of ten or more had the right sign. The check of ωB97M-V, whose marks were 2 powers of ten, 50% and 85%, was missed. For the 29 with this case's charges, the mean error was +0.0, with a standard deviation of 1.6. For the 2 with this ion, the mean error was −0.2. Too few have this ligand to give an error for those.", "scatter": "Independent searches of one solute's outer waters scatter by about 6 kJ/mol, which here is a standard deviation of about 1.4 in the value.", "pKa": {"ωB97M-V": 11.0, "PBE0-D3(BJ)": 8.0, "r²SCAN-D4": 6.9, "CCSD(T)": 9.4}, "agreement": "The 4 methods agree in sign, and span 4.1, or 37% of ωB97M-V's value. They share the structures and the model of the water, whose errors aren't in that spread."}, {"model": "with no outer waters", "equation": "[Ag(C₂O₄)(H₂O)₂]⁻ ⇌ [Ag(C₂O₄)(OH)]²⁻ + H₂O + H⁺", "known_error": "Against 184 pKa values of complexes and oxoacids that were measured, or follow from measured constants, ωB97M-V's values with no outer waters were 3.7 powers of ten off on average (61% of their mean size), with a mean error of −1.6. The other methods' average misses were: PBE0-D3(BJ) 3.7, r²SCAN-D4 3.6, LC-ωPBE-D3(BJ) 3.8, CCSD(T) 4.3 (on 98). Between like-charged cases that differ only in the ion or the ligand, the 1583 changes were off by 91% of their measured mean size, and 87% of the 1256 of a power of ten or more had the right sign. Within one oxidation state, the 564 changes were off by 118% of their measured mean size, and 85% of the 363 of a power of ten or more had the right sign. The check of ωB97M-V, whose marks were 2 powers of ten, 50% and 85%, was missed. For the 29 with this case's charges, the mean error was +2.8, with a standard deviation of 2.9. For the 2 with this ion, the mean error was −2.1. Too few have this ligand to give an error for those.", "pKa": {"ωB97M-V": 11.8, "PBE0-D3(BJ)": 12.3, "r²SCAN-D4": 10.5, "LC-ωPBE-D3(BJ)": 13.6, "CCSD(T)": 11.9}, "agreement": "The 5 methods agree in sign, and span 3.1, or 26% of ωB97M-V's value. They share the structures and the model of the water, whose errors aren't in that spread.", "in_another_continuum": {"ωB97M-V in C-PCM": 13.2}}], "free_energy's_parts_kJ_per_mol": {"ωB97M-V energy in a vacuum": 1638.9, "ωB97M-V SMD solvation": -390.1, "the protons' cited hydration": -1112.5, "B3LYP-D4 nuclear motion, with spin and symmetry": -69.0, "total with no outer waters": 67.3, "ωB97M-V change to the model with outer waters": -4.6, "total with 12 outer waters": 62.7}, "species": [{"species": "[Ag(C₂O₄)(H₂O)₂]⁻", "spin": "singlet", "coordination_number": 4, "shape": "irregular, and nearest to tetrahedral", "bonds_to_the_centre": [{"donor": "carboxyl O of C₂O₄", "B3LYP-D4_lengths_Å": [2.341, 2.355], "ωB97M-V_bond_orders": [0.12, 0.11]}, {"donor": "H₂O", "B3LYP-D4_lengths_Å": [2.326, 2.573], "ωB97M-V_bond_orders": [0.13, 0.06]}], "ωB97M-V_charges_e": {"Ag": 0.75, "C₂O₄": -1.86, "H₂O, on average": 0.05}, "most_positive_proton": {"on": "O", "ωB97M-V_charge_e": 0.429, "B3LYP-D4_bond_length_Å": 0.971}, "ωB97M-V_levels_eV": {"highest filled": -8.902, "lowest empty": 0.468}, "ωB97M-V_dipole_D": 27.42, "ωB97M-V_SMD_solvation_energy_kJ_per_mol": -456.1, "CCSD_T1_diagnostic": 0.0161, "B3LYP-D4_zero_point_energy_kJ_per_mol": 186.4, "symmetry_number": 2, "searched": {"relaxations by the learned potential": 660, "constitutions ranked by DFT": 51, "forms that DFT began to relax": 15}, "other_forms": [{"form": "[Ag(C₂O₄)(H₂O)]⁻", "spin": "singlet", "shape": "trigonal planar", "donors": {"carboxyl O of C₂O₄": 2, "H₂O": 1}, "free_energy_above_it_with_no_outer_waters_kJ_per_mol": {"ωB97M-V": -4.5, "PBE0-D3(BJ)": -6.2, "r²SCAN-D4": -2.9, "LC-ωPBE-D3(BJ)": -7.4}}, {"form": "[Ag(C₂O₄)(H₂O)]⁻", "spin": "singlet", "shape": "T-shaped", "donors": {"carboxyl O of C₂O₄": 2, "H₂O": 1}, "free_energy_above_it_with_no_outer_waters_kJ_per_mol": {"ωB97M-V": 4.0, "PBE0-D3(BJ)": -1.0, "r²SCAN-D4": 2.1, "LC-ωPBE-D3(BJ)": 2.8}}], "B3LYP-D4_harmonic_wavenumbers_cm⁻¹": "25i 4 23 24 38 50 61 63 134 142 165 249 270 308 342 392 470 484 494 566 758 861 882 1341 1453 1575 1577 1603 1616 3757 3766 3832 3844", "B3LYP-D4_atoms_Å": "Ag 0.000 0.000 0.000; O -2.018 -0.230 1.191; C -2.418 -1.414 1.398; O -3.486 -1.723 1.968; C -1.491 -2.595 0.897; O -0.429 -2.284 0.282; O -1.865 -3.762 1.140; O 1.851 1.402 -0.138; O -0.753 0.811 -2.323; H 0.011 1.251 -2.729; H 2.517 1.030 -0.738; H 1.608 2.254 -0.537; H -1.390 1.528 -2.175", "forms_compared_with_outer_waters": {"about": "Each is from its own search, and as DFT left it. Their free energies are by ωB97M-V and the learned potential's vibrations, and are unsure by about 10 kJ/mol. ", "forms": [{"form": "[Ag(C₂O₄)(H₂O)₂]⁻", "spin": "singlet", "shape": "tetrahedral", "donors": {"carboxyl O of C₂O₄": 2, "H₂O": 2}, "free_energy_kJ_per_mol": 0}, {"form": "[Ag(C₂O₄)(H₂O)]⁻", "spin": "singlet", "shape": "T-shaped", "donors": {"carboxyl O of C₂O₄": 2, "H₂O": 1}, "free_energy_kJ_per_mol": 0}]}, "its_clusters_with_outer_waters": [{"hydrogen_bonds_given_to_the_outer_waters": 4, "hydrogen_bonds_taken_from_them": 6, "ωB97M-V_charge_on_them_e": -0.15, "B3LYP-D4_bonds_to_the_centre_Å": {"carboxyl O of C₂O₄": [2.346, 2.39], "H₂O": [2.293, 2.517]}, "ωB97M-V_chemical_potential_less_that_with_no_outer_waters_kJ_per_mol": -6.7}], "the_first_cluster's_B3LYP-D4_atoms_Å": "Ag 0.000 0.000 0.000; O -1.634 -0.335 1.712; C -2.137 -1.497 1.766; O -3.223 -1.795 2.306; C -1.314 -2.650 1.085; O -0.342 -2.293 0.358; O -1.668 -3.830 1.299; O 1.822 1.302 -0.496; O -1.348 0.845 -1.951; H -0.724 0.979 -2.706; H 2.179 0.909 -1.330; H 1.446 2.194 -0.717; H -1.576 1.744 -1.625; O 0.453 1.181 -3.991; H 1.289 0.816 -3.612; H 0.634 2.123 -4.134; O 2.636 0.043 -2.765; H 2.499 -0.943 -2.788; H 3.529 0.198 -3.107; O 2.139 -2.608 -2.936; H 2.856 -3.088 -3.377; H 1.937 -3.134 -2.116; O 1.552 -3.916 -0.635; H 1.054 -4.760 -0.627; H 0.887 -3.295 -0.238; O -4.989 0.223 2.960; H -5.855 -0.099 2.667; H -4.360 -0.515 2.755; O -3.861 -0.033 -1.178; H -2.987 0.115 -1.601; H -3.800 0.516 -0.363; O -5.626 1.339 -2.786; H -4.981 0.854 -2.212; H -5.138 2.118 -3.094; O -3.397 1.581 1.093; H -4.134 1.380 1.709; H -2.697 0.940 1.381; O -0.461 -5.847 -0.143; H -0.266 -6.558 0.485; H -0.885 -5.134 0.400; O -2.099 3.208 -0.680; H -2.705 3.814 -1.132; H -2.638 2.751 0.010; O 0.637 3.701 -0.883; H -0.332 3.556 -0.787; H 0.747 4.081 -1.768; O 3.321 1.033 1.802; H 4.115 1.579 1.707; H 2.825 1.164 0.961"}, {"species": "[Ag(C₂O₄)(OH)]²⁻", "spin": "singlet", "coordination_number": 2, "shape": "linear", "opposite_each_other": ["OH and carboxyl O of C₂O₄"], "bonds_to_the_centre": [{"donor": "carboxyl O of C₂O₄", "B3LYP-D4_lengths_Å": [2.131], "ωB97M-V_bond_orders": [0.23]}, {"donor": "OH", "B3LYP-D4_lengths_Å": [2.082], "ωB97M-V_bond_orders": [0.31]}], "ωB97M-V_charges_e": {"Ag": 0.64, "C₂O₄": -1.83, "OH": -0.81}, "most_positive_proton": {"on": "O", "ωB97M-V_charge_e": 0.365, "B3LYP-D4_bond_length_Å": 0.969}, "ωB97M-V_levels_eV": {"highest filled": -8.994, "lowest empty": 0.834}, "ωB97M-V_dipole_D": 13.63, "ωB97M-V_SMD_solvation_energy_kJ_per_mol": -815.4, "CCSD_T1_diagnostic": 0.0188, "B3LYP-D4_zero_point_energy_kJ_per_mol": 95.1, "symmetry_number": 1, "searched": {"relaxations by the learned potential": 220, "constitutions ranked by DFT": 13, "forms that DFT began to relax": 9}, "other_forms": [{"form": "[Ag(C₂O₄)(OH)]²⁻", "spin": "singlet", "shape": "T-shaped", "donors": {"carboxyl O of C₂O₄": 2, "OH": 1}, "free_energy_above_it_with_no_outer_waters_kJ_per_mol": {"ωB97M-V": 2.7, "PBE0-D3(BJ)": 8.3, "r²SCAN-D4": 8.2, "LC-ωPBE-D3(BJ)": 3.6}}], "B3LYP-D4_harmonic_wavenumbers_cm⁻¹": "14 44 61 70 118 128 161 280 334 425 489 669 750 822 833 911 1327 1487 1579 1597 3799", "B3LYP-D4_atoms_Å": "Ag 0.000 0.000 0.000; O 0.357 -1.431 -1.538; C 1.327 -1.217 -2.347; O 2.099 -0.240 -2.315; C 1.517 -2.289 -3.439; O 2.252 -3.266 -3.144; O 0.929 -2.085 -4.532; O -0.379 1.386 1.506; H -1.036 0.993 2.099", "its_clusters_with_outer_waters": [{"hydrogen_bonds_given_to_the_outer_waters": 0, "hydrogen_bonds_taken_from_them": 9, "ωB97M-V_charge_on_them_e": -0.64, "B3LYP-D4_bonds_to_the_centre_Å": {"carboxyl O of C₂O₄": [2.139], "OH": [2.104]}, "ωB97M-V_chemical_potential_less_that_with_no_outer_waters_kJ_per_mol": -27.4}], "the_first_cluster's_B3LYP-D4_atoms_Å": "Ag 0.000 0.000 0.000; O 0.378 -0.905 -1.900; C 1.547 -0.877 -2.404; O 2.573 -0.435 -1.848; C 1.675 -1.450 -3.827; O 1.687 -2.703 -3.929; O 1.787 -0.613 -4.760; O -0.465 0.974 1.807; H -0.685 0.312 2.479; O 5.028 -0.768 -3.057; H 4.149 -0.611 -2.634; H 5.162 -0.003 -3.637; O -0.207 1.236 -5.416; H 0.551 0.679 -5.133; H -0.477 0.839 -6.276; O -2.456 2.464 0.944; H -1.741 1.869 1.332; H -3.261 1.925 0.945; O 3.772 -1.056 -8.842; H 2.959 -1.219 -8.304; H 3.463 -0.543 -9.603; O 1.232 -4.056 -6.271; H 0.323 -4.388 -6.231; H 1.376 -3.593 -5.408; O 3.465 0.243 0.758; H 2.893 0.903 1.213; H 3.031 0.060 -0.100; O -1.716 0.460 -3.237; H -1.054 -0.128 -2.821; H -1.269 0.758 -4.066; O 4.519 -3.075 -4.581; H 4.749 -2.263 -4.073; H 3.551 -3.131 -4.478; O 1.528 -1.508 -7.315; H 1.374 -2.467 -7.152; H 1.680 -1.158 -6.398; O 1.892 2.104 2.148; H 2.124 2.100 3.088; H 0.979 1.681 2.097; O -0.766 -0.100 -7.814; H 0.054 -0.650 -7.727; H -0.624 0.437 -8.608; O -1.392 2.761 -1.638; H -1.547 1.937 -2.152; H -1.809 2.612 -0.760"}], "run_times": ["a search by a learned potential (OrbMol-v2, with a cheap continuum), with single points by B3LYP-D4 in C-PCM water in PySCF (13 atoms): 116 s on 16 vCPUs (Intel Xeon).", "relaxation of the likeliest forms by B3LYP-D4 in C-PCM water, in PySCF, 3 runs (13 to 16 atoms): 462 to 577 s each on 8 vCPUs (AMD EPYC).", "a search by a learned potential (OrbMol-v2, with a cheap continuum), with single points and forces by B3LYP-D4 in C-PCM water in PySCF, 3 runs (13 to 16 atoms): 150 to 224 s each on 16 vCPUs (AMD EPYC, Intel Xeon).", "a search by a learned potential (OrbMol-v2, with a cheap continuum), with single points by B3LYP-D4 in C-PCM water in PySCF (3 atoms): 18 s on 8 vCPUs (AMD EPYC).", "relaxation of the likeliest forms by B3LYP-D4 in C-PCM water, in PySCF (3 atoms): 17 s on 4 vCPUs (AMD EPYC).", "vibrations by B3LYP-D4 in C-PCM water, in PySCF, 5 runs (3 to 10 atoms): 5 to 453 s each on 4 vCPUs (AMD EPYC, Intel Xeon).", "def2-TZVPD single points in PySCF, in four functionals in SMD water, and in ωB97M-V also in C-PCM and a vacuum, 9 runs (3 to 13 atoms): 11 to 416 s each on 4 vCPUs (AMD EPYC).", "vibrations by B3LYP-D4 in C-PCM water, in PySCF (13 atoms): 137 s on 16 vCPUs (AMD EPYC).", "a search of outer waters by a learned potential (OrbMol-v2, with a cheap continuum), 5 runs (45 to 51 atoms): 629 to 932 s each on 32 vCPUs (AMD EPYC, Intel Xeon).", "relaxation with outer waters by B3LYP-D4 in C-PCM water, in PySCF, 5 runs (45 to 51 atoms): 540 to 2,408 s each on 16 vCPUs (AMD EPYC).", "def2-TZVPD single points in PySCF, in three functionals in SMD water, 5 runs (45 to 51 atoms): 761 to 1,124 s each on 16 vCPUs (AMD EPYC, Intel Xeon).", "vibrations with outer waters by B3LYP-D4 in C-PCM water, in PySCF, 4 runs (45 to 49 atoms): 768 to 1,756 s each on 32 vCPUs (AMD EPYC).", "a search for forms with more bound waters by a learned potential (OrbMol-v2, with a cheap continuum), with single points by B3LYP-D4 in C-PCM water in PySCF (15 atoms): 54 s on 8 vCPUs (AMD EPYC)."]}